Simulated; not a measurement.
{"formula": "MgFeF6", "space_group": "P-1", "property": "lattice thermal conductivity", "of": {"temperature_K": 300}, "method": {"name": "the phonons' Boltzmann equation with three-phonon, four-phonon and isotope scattering but none by spins, and wave-like tunnelling between branches, on forces from r²SCAN+U", "program": "The DFT code, phono3py 4.13 and FourPhonon 1.3, with our own scripts for the force constants", "known_error": "In our test of r²SCAN near 300 K on 44 crystals that are bonded in three dimensions, it lay typically 13% above single crystals' measured values and 50% above polycrystals', and one in ten was off by a factor of 2. None of those was a metal or a magnet, or held hydrogen."}, "notes": ["The crystal is taken as perfectly ordered, and any mixing of its elements on one kind of site, as in a solid solution, would usually lower the conductivity, and greatly if their masses differ widely.", "The conductivity is a mean over directions, for the perfect lattice as it is at 0 K, whether or not that survives to this temperature.", "The force constants were fitted to the forces in 86 randomly displaced supercells, with Born charges found by perturbation theory with PBEsol+U, on the crystal as relaxed in that, with a U of 3.5 eV on Fe.", "The forces are those of the antiferromagnetic state that was calculated, at 0 K. Heat that the spins carry is left out, and so is their scattering of phonons. That scattering would lower the lattice's part, above all where the spins are disordered. In our test at 300 K, MnF₂, MnO and MnTe, and NiO and Fe₂O₃ with a U, came out at 0.7 to 1.4 times their measured conductivities, but Cr₂O₃ at 3.4 times.", "The strongest bonds set the cubic forces' share, which says little of a loosely held atom.", "The carriers' medians are weighted by the heat that each mode carries, and that of the free path needn't be the product of the other two. These medians follow whichever modes still carry the heat, so more scattering can raise them.", "Branches are counted from the lowest at each wavevector.", "The phonons' mesh has 1,331 wavevectors, and a listed mode's share of the heat is that of all its equivalent wavevectors together. The modes nearest Γ also stand for the longer waves that the mesh misses, so their shares, and those of the lowest frequencies, depend on the mesh.", "Tunnelling between branches is in the conductivity, and is left out of the shares of the heat and of the medians.", "An element's sites are numbered in the order in which the structure lists them.", "The heat capacity and the diffusivity too are the vibrations' alone.", "Wavevectors q are in the reciprocal axes of the conventional cell.", "The remaining notes are on the crystal's structure and ground state.", "In our tests on five chlorides and bromides, the gap in r²SCAN with a U was up to 1.5 eV too narrow. We have tested no fluoride, whose gap may be several eV too narrow.", "r²SCAN+U can choose the wrong magnetic order, or give one to a crystal that really has none.", "With a U, an order of the d orbitals can distort a crystal far more than it really does."], "structure": {"cell": {"a": 4.94, "b": 4.984, "c": 5.225, "alpha": 63.48, "beta": 62.36, "gamma": 61.61}, "sites": [["Mg", "1a", 0, 0, 0], ["Fe", "1h", 0.5, 0.5, 0.5], ["F", "2i", 0.1473, 0.3828, 0.7374], ["F", "2i", 0.2539, 0.862, 0.2518], ["F", "2i", 0.3889, 0.7343, 0.7356]], "relaxed_in": "r²SCAN+U (U = 2.5 eV on Fe)", "starting_structure": "a calculated one from the Materials Project"}, "values": {"conductivity_W_per_m_K": 4.5, "conductivity_by_axis_W_per_m_K": {"a": 4.4, "b": 3.8, "c": 5.4}, "principal_conductivities_W_per_m_K": [3.7, 4.2, 5.7], "isotopically_pure_conductivity_W_per_m_K": 4.5, "conductivity_in_100_nm_grains_W_per_m_K": 3.8, "conductivity_by_axis_within_one_100_nm_grain_W_per_m_K": {"a": 3.8, "b": 3.2, "c": 4.5}, "frequency_below_which_heat_is_carried_in_100_nm_grains_cm-1": {"50%": 79, "90%": 312}, "percent_of_heat_by_the_lowest_three_branches_in_100_nm_grains": 71, "lattice_thermal_diffusivity_mm2_per_s": 1.6, "isochoric_heat_capacity_MJ_per_m3_K": 2.84, "heat_carriers": {"median_free_path_nm": 12, "median_speed_km_per_s": 2.9, "median_lifetime_ps": 4.0, "percent_of_heat_capacity_that_carries_half_the_heat": 1.9}, "frequency_below_which_heat_is_carried_cm-1": {"50%": 72, "90%": 291}, "percent_of_heat_by_frequency_cm-1": {"0 to 50": 30, "50 to 100": 42, "100 to 150": 8, "150 to 200": 4, "200 to 250": 3, "250 to 300": 4, "300 to 350": 3, "350 to 400": 2, "over 400": 5}, "percent_of_heat_by_branch": {"1": 32, "2": 28, "3": 16, "4": 1, "5": 2, "6": 2, "7 to 24": 18}, "modes_that_carry_the_most_heat": [{"branch": 3, "at": "q = (0, 0, 1/11)", "equivalent_wavevectors": 2, "frequency_cm-1": 36, "speed_km_per_s": 5.2, "lifetime_ps": 22, "percent_of_heat": 1.7}, {"branch": 1, "at": "q = (0, 1/11, 0)", "equivalent_wavevectors": 2, "frequency_cm-1": 25, "speed_km_per_s": 4.9, "lifetime_ps": 20, "percent_of_heat": 1.4}, {"branch": 1, "at": "q = (1/11, 1/11, 1/11)", "equivalent_wavevectors": 2, "frequency_cm-1": 28, "speed_km_per_s": 5.2, "lifetime_ps": 17, "percent_of_heat": 1.4}, {"branch": 3, "at": "q = (1/11, 1/11, 1/11)", "equivalent_wavevectors": 2, "frequency_cm-1": 33, "speed_km_per_s": 5.7, "lifetime_ps": 14, "percent_of_heat": 1.3}, {"branch": 2, "at": "q = (0, 1/11, 0)", "equivalent_wavevectors": 2, "frequency_cm-1": 28, "speed_km_per_s": 4.9, "lifetime_ps": 16, "percent_of_heat": 1.1}, {"branch": 1, "at": "q = (1/11, 0, 0)", "equivalent_wavevectors": 2, "frequency_cm-1": 26, "speed_km_per_s": 4.5, "lifetime_ps": 18, "percent_of_heat": 1.1}, {"branch": 1, "at": "q = (0, 1/11, 1/11)", "equivalent_wavevectors": 2, "frequency_cm-1": 17, "speed_km_per_s": 2.6, "lifetime_ps": 47, "percent_of_heat": 0.9}, {"branch": 2, "at": "q = (1/11, 1/11, 1/11)", "equivalent_wavevectors": 2, "frequency_cm-1": 30, "speed_km_per_s": 5.0, "lifetime_ps": 11, "percent_of_heat": 0.8}], "heat_capacity_weighted_anharmonic_linewidth_percent_of_frequency": 3.9, "cubic_forces_at_classical_thermal_displacements_percent_of_harmonic": 20, "four_phonon_percent_of_heat_carrying_phonons_scattering": 13, "tunnelling_percent_of_conductivity": 11}, "ground_state": {"method": "r²SCAN+U", "program": "dft", "energy_above_hull_meV_per_atom": 23, "magnetic_order": "antiferromagnetic"}, "notes_on_the_results": {"notes": ["The direction of the lowest principal value lies 16° from b.", "The conductivity would be 14% higher without four-phonon scattering, and 1% lower in the relaxation-time approximation.", "Our own correction for the longest sound waves, which phono3py's mesh samples poorly, gives 8% of the conductivity.", "The grains' walls are taken to scatter every phonon. The conductivity in grains includes 0.49 W/(m K) of tunnelling, which was calculated again with the walls' scattering added to the modes' widths. The values by axis within one grain include tunnelling.", "Tunnelling isn't calculated again for the mean values without four-phonon scattering and with one isotope of each element, but is held at 0.49 W/(m K).", "By the fitted force constants, the lowest optical mode at Γ is 117 cm⁻¹, with 100% of its kinetic energy on F (49% on F1 and 38% on F3); and the lowest mode of the waves that double the cell, at q = (0, 1/2, 1/2), is 72 cm⁻¹, with 56% of its kinetic energy on F (29% on F2 and 18% on F1), 31% on Fe and 13% on Mg. A mode can be low because its atoms are heavy, so these shares needn't show which atom is held most loosely.", "A separate calculation of its harmonic spectrum, by frozen waves, found no imaginary mode at its own wavevectors.", "The remaining notes are on the crystal's structure and ground state.", "The crystal's relaxation began in space group R-3 with 8 atoms in the primitive cell, and didn't keep that symmetry."]}, "run_times": {"this_property": ["Drawing of randomly displaced supercells: 2 s on 4 vCPUs (AMD EPYC).", "r²SCAN+U single point, 90 runs (spin-polarised): from 13 s (48 atoms, 12 k-points) to 2.1 min (80 atoms, 18 k-points) on 16 vCPUs (AMD EPYC), summing to 62 min.", "PBEsol+U single point, 4 runs (16 atoms, spin-polarised): from 6 s (24 k-points, light settings) to 18 s (60 k-points) on 4 vCPUs (AMD EPYC), summing to 42 s.", "PBEsol+U single point, 2 runs (16 atoms, spin-polarised): 13 s (192 k-points) and 15 s (200 k-points) on 16 vCPUs (AMD EPYC).", "PBEsol+U search for the lowest filling of the orbitals, 2 runs (16 atoms, 18 k-points, spin-polarised, light settings): 5 to 10 s each on 4 vCPUs (AMD EPYC).", "PBEsol+U relaxation (16 atoms, 96 k-points, spin-polarised, 8 steps): 25 s on 16 vCPUs (AMD EPYC).", "PBEsol+U single point with band energies, 2 runs (16 atoms, 200 k-points, spin-polarised): 16 s (bands at 22 k-points) and 20 s (bands at 306 k-points) on 16 vCPUs (AMD EPYC).", "PBEsol+U DFPT permittivity and Born charges with their ground state (16 atoms, 200 k-points, further k-points of its own for the field's response, spin-polarised): 46 s on 16 vCPUs (AMD EPYC).", "phono3py and FourPhonon, phonon Boltzmann transport with three-phonon scattering and randomly sampled four-phonon processes, after a fit of force constants to given forces (8 atoms, 1,331 three-phonon q-points): 9.2 min on 16 vCPUs (Intel Xeon).", "Together these used 20 vCPU-hours."]}}